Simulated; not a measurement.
{"formula": "InOBr", "space_group": "Pmmn", "property": "refractive index and optical absorption", "method": {"name": "r²SCAN+rVV10 by independent particles, moved to HSE06's gap, without excitons, local fields, phonons or spin–orbit coupling", "program": "dft", "known_error": "In our tests on 54 crystals with direct gaps over 1.2 eV, it missed the refractive index measured below the gap by 3% on average, while Abbe numbers were about a quarter too high, and absorption near the edge was often only half the measured."}, "notes": ["Local fields would lower the index and the absorption most for light polarised perpendicular to its layers. In our tests on four layered semiconductors, that index less the one within the layers was 0.2 to 0.6 too high, so a large birefringence may be half the real one, and a small one many times too small or of the wrong sign.", "The onsets share the error of HSE06's gap. In our tests on 31 oxides and halides of Zn, Cd, Ga, In, Ge, Sn or Sb, HSE06's gap was nearly always narrower than the measured one, by 0.55 eV on average.", "The remaining notes are on the crystal's structure and ground state.", "The gap in r²SCAN+rVV10 is typically 20 to 30% too narrow, by our tests."], "caution": "Some of these results are doubtful; see the notes after them.", "structure": {"origin_choice": 2, "cell": {"a": 3.632, "b": 4.054, "c": 8.656}, "sites": [["In", "2a", 0.25, 0.25, 0.1145], ["O", "2b", 0.25, 0.75, 0.0379], ["Br", "2b", 0.25, 0.75, 0.66]], "relaxed_in": "r²SCAN+rVV10", "starting_structure": "a calculated one from the Alexandria database"}, "values": {"refractive_index_at_long_wavelengths": 1.97, "electronic_permittivity": 3.87, "refractive_index_at_589_nm": 2.02, "refractive_index_at_589_nm_by_polarisation": {"along a": 2.1, "along b": 1.91, "along c": 2.06}, "birefringence_at_long_wavelengths": 0.172, "birefringence_at_589_nm": 0.192, "abbe_number": 23, "onset_of_direct_absorption_at_1_per_μm_eV": 3.57, "onset_above_band_gap_eV": 0.25, "onset_of_direct_absorption_at_10_per_μm_eV": 4.53, "direct_absorption_at_589_nm_per_μm": 0, "efficiency_of_an_ideal_solar_cell_0.5_μm_thick_by_direct_absorption_percent": 0.9}, "ground_state": {"method": "r²SCAN+rVV10", "program": "dft", "energy_above_hull_meV_per_atom": 0, "magnetic_order": "none"}, "notes_on_the_results": {"notes": ["Every transition is moved up by 0.66 eV, which makes the least direct gap 3.51 eV, as in HSE06. The band gap in HSE06 is 3.32 eV, and without phonons nothing is absorbed between the two.", "The transition across r²SCAN+rVV10's least direct gap, at Γ, is allowed: its Kane energy 2|p|²/m is 2.37 eV, as a mean over polarisations (2.9 along a, 4.2 along b and 0.00 along c). That is summed over the 2 transitions within about 0.03 eV of the lowest.", "Some polarisation reaches 1 per μm at 3.53 eV, and at 3.81 eV all of them do, a spread of 0.27 eV. By axis, it is first reached at 3.55 eV along a, 3.53 eV along b and 3.81 eV along c.", "Up to 11 eV, the mean ε₂, smoothed by 0.1 eV, has peaks of 3.9 at 6.2 eV and 6.0 at 8.4 eV.", "Spin–orbit coupling, which is left out, narrows the least direct gap by 0.13 eV, and may move the onsets by as much.", "The remaining notes are on the crystal's structure and ground state.", "The crystal's relaxation moved far from the starting structure.", "The crystal's relaxation began in space group P-1 with 6 atoms in the primitive cell, and ended within 0.03 Å of the higher symmetry of space group Pmmn."]}, "run_times": {"this_property": ["HSE06 single point with band energies (6 atoms, 72 k-points, bands at 7 k-points): 11 s on 16 vCPUs (Intel Xeon).", "r²SCAN+rVV10 single point with independent-particle optics, 2 runs (6 atoms, 128 k-points): 26 s (1 k-point for the optics, 12 empty bands) and 5.7 min (25 empty bands, k·p interpolation between the k-points) on 4 vCPUs (Intel Xeon).", "Together these used 27 vCPU-minutes."]}}